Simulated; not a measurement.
{"formula": "Lu2Cu2O5", "space_group": "Pna2_1", "property": "surface energy and band edges", "of": {"face": "(1 0 0)", "termination": "half a plane of O, with Cu at 0.64 Å, Lu at 1.21 Å, half a plane of O at 1.57 Å, O at 2.09 Å, 2 O at 2.64 Å, Lu at 2.98 Å, Cu at 3.31 Å, Cu at 3.56 Å, Lu at 3.88 Å, 2 O at 4.22 Å, O at 4.77 Å, 2 O at 5.32 Å, Lu at 5.65 Å, Cu at 5.99 Å, Cu at 6.22 Å, Lu at 6.56 Å, 2 O at 6.89 Å, O at 7.44 Å, 2 O at 7.99 Å, Lu at 8.33 Å, Cu at 8.65 Å, Cu at 8.90 Å, Lu at 9.23 Å, 2 O at 9.57 Å and O at 10.12 Å beneath it as cut"}, "method": {"name": "r²SCAN on a slab, with HSE06 for the band edges that are marked so", "program": "dft", "known_error": "Magnets with a gap are untested, and on ten faces of other crystals ionisation energies were on average 0.8 eV too low in r²SCAN and 0.4 eV off in HSE06, and up to 1.7 and 1.1 too low."}, "notes": ["The slab was started in the crystal's magnetic order, and no other was tried at the face.", "The band edges are the crystal's own, and leave out the face's states in the gap.", "The moments are sizes, for each element's outermost atoms, however deep those lie. Each is within a sphere whose radius is about 0.4 of its atom's shortest bond, so a change in that bond at the face changes the value by that alone.", "The cut isn't flat, but goes round some atoms.", "The cut breaks 9.5 Cu–O (1.92 Å) and 4.8 Lu–O (2.18 Å) bonds per nm², for the two new faces together.", "The slab's atoms weren't shaken in DFT, so any distortion that orders the orbitals at the face may have been missed. In our tests with a U on six faces whose ions have a choice of orbitals, shaking lowered two surface energies, by 12 and 23%.", "The slab is bare and stoichiometric. A learned potential (PET-OMat) chose its cut and starting positions, from which r²SCAN relaxed it, with its middle held. A reconstruction may have been missed.", "The remaining notes are on the crystal's structure and ground state.", "r²SCAN can choose the wrong magnetic order, or give one to a crystal that really has none."], "caution": "The crystal's structure or ground state is in some doubt; see the notes after the results.", "values": {"surface_energy_J_per_m2": 1.37, "ionisation_energy_eV": 5.82, "electron_affinity_eV": 4.35, "ionisation_energy_hse06_eV": 6.75, "electron_affinity_hse06_eV": 3.12, "gap_at_face_eV": 0.9, "empty_surface_states_below_conduction_bottom_eV": 0.57, "tensile_surface_stress_averaged_over_directions_N_per_m": 0.3, "outer_atoms_move_out_from_slab_middle_A": {"O": -0.11}, "moment_within_spheres_of_topmost_atoms_μB": {"Cu": 0.54}, "their_moment_within_spheres_in_the_crystal_μB": {"Cu": 0.64}}, "structure": {"cell": {"a": 10.689, "b": 3.404, "c": 12.34}, "sites": [["Lu", "4a", 0.0423, 0.2174, 0], ["Lu", "4a", 0.208, 0.2168, 0.3288], ["Cu", "4a", 0.0112, 0.3436, 0.7173], ["Cu", "4a", 0.2382, 0.1516, 0.612], ["O", "4a", 0.0712, 0.2806, 0.5665], ["O", "4a", 0.076, 0.724, 0.3572], ["O", "4a", 0.1248, 0.3255, 0.1645], ["O", "4a", 0.1782, 0.2139, 0.7633], ["O", "4a", 0.1743, 0.7193, 0.9723]], "relaxed_in": "r²SCAN", "starting_structure": "a measured one from the Crystallography Open Database", "slab": {"atoms": 72, "thickness_A": 21.4, "surface_cell": {"a": 3.4, "b": 12.34, "gamma": 90.0}}}, "ground_state": {"method": "r²SCAN", "program": "dft", "energy_above_hull_meV_per_atom": 33, "magnetic_order": "antiferromagnetic"}, "notes_on_the_results": {"notes": ["The remaining notes are on the crystal's structure and ground state.", "Without a U, the gap in r²SCAN of a compound with moments on an open d shell can be several times too narrow."]}, "run_times": {"this_property": ["The learned potential PET-OMat, first guess at the structure, which DFT may not use (36 atoms): 10 s on 4 vCPUs (AMD EPYC).", "The learned potential PET-OMat, screening and relaxations of candidate slabs, 5 runs: from 9 s (at most 96 atoms) to 5.1 min (at most 152 atoms, 8 faces) on 16 vCPUs, summing to 12 min.", "r²SCAN relaxation in a fixed cell, 5 runs (spin-polarised, cell with vacuum): from 58 s (36 atoms, 10 k-points, 5 steps) to 13 min (144 atoms, 4 k-points, 9 steps) on 16 vCPUs (AMD EPYC), summing to 28 min.", "r²SCAN relaxation in a fixed cell (216 atoms, 4 k-points, spin-polarised, cell with vacuum, 8 steps): 8.8 min on 32 vCPUs (AMD EPYC).", "r²SCAN single point, 12 runs (spin-polarised): from 31 s (36 atoms, 10 k-points, cell with vacuum) to 8.7 min (144 atoms, 9 k-points, cell with vacuum) on 16 vCPUs (AMD EPYC), summing to 37 min.", "r²SCAN single point (216 atoms, 9 k-points, spin-polarised, cell with vacuum): 9.0 min on 32 vCPUs (AMD EPYC).", "r²SCAN single point with band energies (216 atoms, 9 k-points, bands at 14 k-points, spin-polarised, cell with vacuum): 25 min on 32 vCPUs (AMD EPYC).", "r²SCAN single point with band energies, 3 runs (spin-polarised): from 26 s (36 atoms, 24 k-points, bands at 1 k-point) to 13 min (144 atoms, 15 k-points, bands at 14 k-points, cell with vacuum) on 16 vCPUs (AMD EPYC), summing to 20 min.", "HSE06 single point with band energies (36 atoms, 24 k-points, bands at 6 k-points, spin-polarised): 2.8 min on 32 vCPUs (AMD EPYC).", "HSE06 single point, 2 runs (spin-polarised, cell with vacuum): 4.0 min (36 atoms, 10 k-points) and 19 min (72 atoms, 6 k-points) on 16 vCPUs (AMD EPYC).", "Together these used 56 vCPU-hours.", "These runs were for 3 cuts of its faces together."]}}